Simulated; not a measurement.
{"formula": "Bi2Sn5S8", "space_group": "P-3m1", "property": "Bader charges", "method": {"name": "r²SCAN+rVV10, with Bader's analysis of the density", "program": "our DFT code", "known_error": "In our tests on over 100 crystals, our DFT code's and VASP's mean charges of an element differed by 0.01 e in the median, and by about 0.3 e at most, in perchlorates, where our DFT code's match a calculation with all the electrons."}, "notes": ["Sites are numbered by element in the order of the structure's list, and are given only where an element's atoms differ by 0.05 e or more.", "A Bader charge is not an oxidation state: in a salt it's usually smaller, and in an alloy it also counts how the atoms share the space.", "Our own script averages the atoms' charges, and gives any maximum of the density on a bond between two like atoms of a non-metal or metalloid to those atoms.", "Electrons between the atoms, as in an electride, count as an atom's unless the density has a maximum there.", "The values leave out spin–orbit coupling."], "caution": "The crystal's structure or ground state is in some doubt; see the notes after the results.", "structure": {"cell": {"a": 4.063, "c": 26.067}, "sites": [["Bi", "2c", 0, 0, 0.3942], ["Sn", "1a", 0, 0, 0], ["Sn", "2d", "1/3", "2/3", 0.1293], ["Sn", "2d", "1/3", "2/3", 0.741], ["S", "2c", 0, 0, 0.1935], ["S", "2d", "1/3", "2/3", 0.3223], ["S", "2d", "1/3", "2/3", 0.5524], ["S", "2d", "1/3", "2/3", 0.9355]], "relaxed_in": "r²SCAN+rVV10", "starting_structure": "a calculated one, made by putting other elements into a structure from the Materials Project or the Crystallography Open Database and relaxing it with the learned potential PET-OMat"}, "values": {"mean_charges_e": {"Bi": 1.29, "Sn": 1.06, "S": -0.99}, "charges_of_unlike_sites_e": {"S1": -1.05, "S2": -1.04, "S3": -0.8, "S4": -1.05}, "mean_basin_volumes_Å3": {"Bi": 22.8, "Sn": 21.9, "S": 27.2}}, "ground_state": {"method": "r²SCAN+rVV10", "program": "our DFT code", "energy_above_hull_meV_per_atom": 72, "magnetic_order": "none"}, "notes_on_the_results": {"notes": ["The remaining notes are on the crystal's structure and ground state.", "The ground state's bands, in r²SCAN+rVV10, touch or overlap only slightly, and that functional can close a real gap.", "Spin–orbit coupling takes the ground state's density of states at the Fermi level from 0.01 to 0.06 per eV per atom."]}, "run_times": {"this_property": ["Our DFT code, r²SCAN+rVV10 single point with Bader charges (15 atoms, 288 k-points): 12 s on 16 vCPUs (AMD EPYC)."]}}